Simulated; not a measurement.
{"formula": "In3GaP4", "space_group": "P-43m", "property": "surface energy and band edges", "of": {"face": "(1 0 0)", "termination": "half a plane of In, with 2 P at 1.51 Å beneath it as cut"}, "method": {"name": "r²SCAN on a slab, with HSE06 for the band edges that are marked so", "program": "dft", "known_error": "In our tests on ten faces, ionisation energies were on average 0.4 eV off in HSE06 and 0.8 in r²SCAN, and up to 1.1 and 1.7 too low (MgO), and seven faces' affinities 0.3 and 0.4 eV off on average, and up to 0.9 and 1.2; the surface energy is untested."}, "notes": ["The cut leaves half of one plane on each side, and a face that ends in a whole plane can have very different values.", "The cut breaks 11.9 In–P (2.55 Å) bonds per nm², for the two new faces together.", "The slab is bare and stoichiometric. A learned potential (PET-OMat) chose its cut and starting positions, from which r²SCAN relaxed it, with its middle held. A reconstruction may have been missed.", "The remaining notes are on the crystal's structure and ground state.", "The gap in r²SCAN is typically 20 to 30% too narrow, by our tests."], "caution": "Some of these results are doubtful; see the notes after them.", "structure": {"cell": {"a": 5.792}, "sites": [["In", "3c", 0, 0.5, 0.5], ["Ga", "1a", 0, 0, 0], ["P", "4e", 0.2388, 0.2388, 0.2388]], "relaxed_in": "r²SCAN", "starting_structure": "a calculated one from the Alexandria database", "slab": {"atoms": 32, "thickness_A": 23.2, "surface_cell": {"a": 5.79, "b": 5.79, "gamma": 90.0}}}, "values": {"surface_energy_J_per_m2": 1.03, "ionisation_energy_eV": 4.84, "electron_affinity_eV": 3.63, "ionisation_energy_hse06_eV": 5.03, "electron_affinity_hse06_eV": 3.45, "gap_at_face_eV": 1.22, "tensile_surface_stress_averaged_over_directions_N_per_m": 0.2, "outer_atoms_move_out_from_slab_middle_A": {"In": -1.1}}, "ground_state": {"method": "r²SCAN", "program": "dft", "energy_above_hull_meV_per_atom": 19, "magnetic_order": "none"}, "notes_on_the_results": {"notes": ["Relaxing moves In atoms by up to 1.1 Å, so the values are of a face that has rearranged, and may no longer end as it was cut."]}, "run_times": {"this_property": ["The learned potential PET-OMat, first guess at the structure, which DFT may not use (8 atoms): 8 s on 4 vCPUs (Intel Xeon).", "The learned potential PET-OMat, screening and relaxations of candidate slabs, 3 runs (at most 128 atoms): from 53 s (1 face) to 4.1 min (9 faces) on 16 vCPUs (Intel Xeon), summing to 6.0 min.", "r²SCAN single point, 18 runs: from 15 s (40 atoms, 12 k-points, cell with vacuum) to 5.8 min (96 atoms, 25 k-points, cell with vacuum) on 16 vCPUs (AMD EPYC), summing to 22 min.", "r²SCAN single point, 13 runs: from 5 s (8 atoms, 80 k-points) to 61 s (32 atoms, 8 k-points, cell with vacuum) on 4 vCPUs, summing to 4.5 min.", "r²SCAN relaxation in a fixed cell, 2 runs (24 atoms, cell with vacuum): 22 s (9 k-points, 4 steps) and 49 s (6 k-points, 5 steps) on 4 vCPUs (Intel Xeon).", "r²SCAN relaxation in a fixed cell, 8 runs (cell with vacuum): from 9 s (32 atoms, 9 k-points, 2 steps) to 6.0 min (96 atoms, 12 k-points, 6 steps) on 16 vCPUs (AMD EPYC), summing to 15 min.", "r²SCAN relaxation in a fixed cell (32 atoms, 6 k-points, cell with vacuum, 8 steps): 4 s on one H100 GPU.", "r²SCAN single point with band energies, 5 runs (cell with vacuum): from 27 s (32 atoms, 16 k-points, bands at 20 k-points) to 7.3 min (96 atoms, 25 k-points, bands at 14 k-points) on 16 vCPUs (AMD EPYC), summing to 12 min.", "r²SCAN single point with band energies, 2 runs (8 atoms, bands at 1 k-point): 4 s (5×5×5 k-mesh) and 4 s (32 k-points) on 4 vCPUs (AMD EPYC).", "HSE06 single point with band energies (8 atoms, 5×5×5 k-mesh, bands at 2 k-points): 61 s on 16 vCPUs (Intel Xeon).", "HSE06 single point, 3 runs (cell with vacuum): from 2.9 min (24 atoms, 9 k-points) to 3.2 min (24 atoms, 6 k-points) on 16 vCPUs (AMD EPYC), summing to 8.9 min.", "HSE06 single point, 2 runs (64 atoms, cell with vacuum): 27 min (4 k-points) and 28 min (2 k-points) on 32 vCPUs (AMD EPYC).", "Together these used 47 vCPU-hours and 4 s of an H100.", "These runs were for 6 cuts of its faces together."]}}